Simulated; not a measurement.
{"formula": "SrAcScO4", "space_group": "I4mm", "property": "effective masses", "method": {"name": "r²SCAN without spin–orbit coupling or phonons, as the bare bands' conductivity masses, averaged over each edge's carriers at 300 K", "program": "The DFT code and BoltzTraP2 26.3.1", "known_error": "In our tests against HSE06 with spin–orbit coupling, r²SCAN's mean masses were 8% off for the electrons of 12 semiconductors and 13% off for the holes of nine, which were mostly too light."}, "notes": ["A carrier's mass is the harmonic mean over directions.", "The distance to the next band is the least at one k-point, among the states within 0.1 eV of the edge.", "Spin–orbit coupling on its heavy atoms can change the masses markedly.", "Coordinates of k are in the reciprocal axes of the conventional cell.", "The remaining notes are on the crystal's structure and ground state.", "The gap in r²SCAN is typically 20 to 30% too narrow, by our tests."], "structure": {"cell": {"a": 4.051, "c": 12.913}, "sites": [["Sr", "2a", 0, 0, 0], ["Sc", "2a", 0, 0, 0.3649], ["Ac", "2a", 0, 0, 0.7153], ["O", "2a", 0, 0, 0.1873], ["O", "2a", 0, 0, 0.5267], ["O", "4b", 0, 0.5, 0.3518]], "relaxed_in": "r²SCAN", "starting_structure": "a calculated one from the Alexandria database"}, "values": {"electron_mass_mₑ": 0.58, "electron_masses_by_direction_mₑ": {"in the ab plane": 0.51, "along c": 0.78}, "electron_density_of_states_mass_mₑ": 0.58, "effective_density_of_conduction_states_at_300_K_per_cm3": 1.1e+19, "conduction_bottom_at": "zone-boundary point k = (0, 0, 1)", "distance_to_the_next_conduction_band_eV": 0.64, "hole_mass_mₑ": 2.0, "hole_masses_by_direction_mₑ": {"in the ab plane": 4.0, "along c": 1.0}, "hole_density_of_states_mass_mₑ": 7.7, "effective_density_of_valence_states_at_300_K_per_cm3": 5.3e+20, "valence_top_at": "near k = (0.2, 0, 0)", "distance_to_the_next_valence_band_eV": 0.0}, "ground_state": {"method": "r²SCAN", "program": "dft", "energy_above_hull_meV_per_atom": 32, "magnetic_order": "none"}, "run_times": {"this_property": ["r²SCAN single point with band energies, 7 runs (7 atoms, 100 k-points): from 10 s (bands at 1 k-point) to 63 s (bands at 320 k-points) on 4 vCPUs (Intel Xeon), summing to 4.7 min.", "BoltzTraP2, band interpolation and Boltzmann transport (7 atoms, 4 bands, 617 irreducible k-points): 31 s on 4 vCPUs (AMD EPYC).", "Together these used 21 vCPU-minutes."]}}